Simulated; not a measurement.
{"series": "Capture at the levels of Pd_C in diamond", "what_changes": "the charge", "about": "These values are gathered from the members' own records, and the series may have further members that aren't given here. A pair of members is compared in the methods that have both. The methods disagree on it if two put it in opposite orders, each by more than any stated margin, and it's otherwise too close to tell if one is within that margin. Signs are counted likewise. A percentage is null where the mean size is within the margin. Agreement between methods doesn't show that they're right.", "quantities": [{"quantity": "the level above the valence band, in eV", "methods_and_checks": ["DFT, in supercells of 120 to 224 sites, with the screened hybrid HSE06, r²SCAN with 1/ε∞ of exact exchange (DD-r²SCAN), the middle-range hybrid HISS and plain r²SCAN. Each has its own band edges and its own curves, along the line between the two charges' minima. A small v is a vacancy. HSE06's levels passed their lab check, missing 55 measured ones, mostly in Si, Ge and GaN, by 0.13 eV on average (10% of the gap), while HISS's and r²SCAN's failed it. HSE06's differences within a host missed by 0.14 eV, nearly their own mean size, its only three in oxides were about 0.4 eV too shallow, and no gate oxide or silicon nitride was checked."], "members": [{"member": "(+2/+1)", "HSE06": 0.95, "DD-r²SCAN": 1.06, "HISS": 1.11, "r²SCAN": 0.64}, {"member": "(+1/0)", "note": "Its own record has further notes.", "HSE06": 2.24, "DD-r²SCAN": 2.36, "HISS": 2.51, "r²SCAN": 1.83}, {"member": "(0/-1)", "note": "Its own record has further notes.", "HSE06": 3.46, "DD-r²SCAN": 3.57, "HISS": 3.79, "r²SCAN": 3.0}, {"member": "(-1/-2)", "note": "It's outside the gap in r²SCAN.", "HSE06": 5.12, "DD-r²SCAN": 5.33, "HISS": 5.6, "r²SCAN": 4.6}], "agreement": {"margin": 0.03, "all methods": {"on_each_member's_sign": {"agree": 4, "disagree": 0}, "on_each_pair's_order": {"agree": 6, "disagree": 0}}, "DD-r²SCAN against HSE06": {"on_each_member's_sign": {"agree": 4, "disagree": 0}, "on_each_pair's_order": {"agree": 6, "disagree": 0}, "mean_difference": 0.137, "mean_absolute_difference_as_percent_of_the_mean_size": 4.7, "mean_absolute_difference_in_changes_between_members_as_percent_of_their_mean_size": 2.3}, "HISS against HSE06": {"on_each_member's_sign": {"agree": 4, "disagree": 0}, "on_each_pair's_order": {"agree": 6, "disagree": 0}, "mean_difference": 0.31, "mean_absolute_difference_as_percent_of_the_mean_size": 10.5, "mean_absolute_difference_in_changes_between_members_as_percent_of_their_mean_size": 7.4}, "r²SCAN against HSE06": {"on_each_member's_sign": {"agree": 4, "disagree": 0}, "on_each_pair's_order": {"agree": 6, "disagree": 0}, "mean_difference": -0.425, "mean_absolute_difference_as_percent_of_the_mean_size": 14.4, "mean_absolute_difference_in_changes_between_members_as_percent_of_their_mean_size": 5.0}}}, {"quantity": "the mean of the two charges' relaxation energies, in eV", "methods_and_checks": ["DFT, in supercells of 120 to 224 sites, with the screened hybrid HSE06, r²SCAN with 1/ε∞ of exact exchange (DD-r²SCAN), the middle-range hybrid HISS and plain r²SCAN. Each has its own band edges and its own curves, along the line between the two charges' minima. A small v is a vacancy. These missed their lab check: 20 in HSE06, mostly in GaN, were too large by 0.17 eV on average (53% of their mean), as an offset and not a factor, though changes within a host were good to 28%."], "members": [{"member": "(+2/+1)", "HSE06": 0.27, "DD-r²SCAN": 0.28, "HISS": 0.31, "r²SCAN": 0.23}, {"member": "(+1/0)", "note": "Its own record has further notes.", "HSE06": 0.24, "DD-r²SCAN": 0.25, "HISS": 0.28, "r²SCAN": 0.21}, {"member": "(0/-1)", "note": "Its own record has further notes.", "HSE06": 0.21, "DD-r²SCAN": 0.21, "HISS": 0.23, "r²SCAN": 0.19}, {"member": "(-1/-2)", "HSE06": 0.19, "DD-r²SCAN": 0.17, "HISS": 0.19, "r²SCAN": 0.15}], "agreement": {"margin": 0.03, "all methods": {"on_each_member's_sign": {"agree": 4, "disagree": 0}, "on_each_pair's_order": {"agree": 3, "disagree": 0, "too_close_to_tell": 3}}, "DD-r²SCAN against HSE06": {"on_each_member's_sign": {"agree": 4, "disagree": 0}, "on_each_pair's_order": {"agree": 3, "disagree": 0, "too_close_to_tell": 3}, "mean_difference": 0.0, "mean_absolute_difference_as_percent_of_the_mean_size": 4.4, "mean_absolute_difference_in_changes_between_members_as_percent_of_their_mean_size": 37.0}, "HISS against HSE06": {"on_each_member's_sign": {"agree": 4, "disagree": 0}, "on_each_pair's_order": {"agree": 3, "disagree": 0, "too_close_to_tell": 3}, "mean_difference": 0.025, "mean_absolute_difference_as_percent_of_the_mean_size": 11.0, "mean_absolute_difference_in_changes_between_members_as_percent_of_their_mean_size": 51.9}, "r²SCAN against HSE06": {"on_each_member's_sign": {"agree": 4, "disagree": 0}, "on_each_pair's_order": {"agree": 3, "disagree": 0, "too_close_to_tell": 3}, "mean_difference": -0.0325, "mean_absolute_difference_as_percent_of_the_mean_size": 14.3, "mean_absolute_difference_in_changes_between_members_as_percent_of_their_mean_size": 25.9}}}]}